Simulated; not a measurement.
{"formula": "Cs2MnBr2Cl4", "space_group": "I4/mmm", "property": "refractive index and optical absorption", "method": {"name": "r²SCAN+U+rVV10 by independent particles, moved to HSE06's gap, without excitons, local fields, phonons or spin–orbit coupling", "program": "dft", "known_error": "We have no test on magnets, and in our tests on 54 other crystals with direct gaps over 1.2 eV, it missed the refractive index measured below the gap by 3% on average."}, "notes": ["In a magnet one shift for all transitions is crude, and those within an ion's own shell, which colour many such crystals, are missing.", "The onsets share the error of HSE06's gap. In our tests on 44 magnetic insulators of 3d metals, HSE06 missed the measured gap, mostly an edge of absorption, by 0.7 eV on average, and was usually too wide.", "The remaining notes are on the crystal's structure and ground state.", "In our tests on five chlorides and bromides, the gap in r²SCAN with a U was up to 1.5 eV too narrow.", "r²SCAN+U+rVV10 can choose the wrong magnetic order, or give one to a crystal that really has none."], "structure": {"cell": {"a": 7.393, "c": 9.857}, "sites": [["Cs", "4d", 0, 0.5, 0.25], ["Mn", "2a", 0, 0, 0], ["Br", "4e", 0, 0, 0.2524], ["Cl", "8h", 0.2198, 0.2198, 0]], "relaxed_in": "r²SCAN+U+rVV10 (U = 1.7 eV on Mn)", "starting_structure": "a calculated one, made by putting other elements into a structure from the Materials Project or the Crystallography Open Database and relaxing it with the learned potential PET-OMat"}, "values": {"refractive_index_at_long_wavelengths": 2.06, "electronic_permittivity": 4.25, "refractive_index_at_589_nm": 2.74, "refractive_index_at_589_nm_by_polarisation": {"across c": 2.44, "along c": 3.26}, "birefringence_at_long_wavelengths": 0.169, "birefringence_at_589_nm": 0.814, "abbe_number": null, "onset_of_direct_absorption_at_1_per_μm_eV": 1.84, "onset_above_band_gap_eV": 0.16, "onset_of_direct_absorption_at_10_per_μm_eV": 2.17, "direct_absorption_at_589_nm_per_μm": 6.7, "efficiency_of_an_ideal_solar_cell_0.5_μm_thick_by_direct_absorption_percent": 23.5}, "ground_state": {"method": "r²SCAN+U+rVV10", "program": "dft", "energy_above_hull_meV_per_atom": 41, "magnetic_order": "antiferromagnetic"}, "notes_on_the_results": {"notes": ["Every transition is moved up by 0.80 eV, which makes the least direct gap 1.68 eV, as in HSE06. That is also its band gap.", "The transition across r²SCAN+U+rVV10's least direct gap is forbidden or nearly so: its Kane energy 2|p|²/m is under 0.01 eV. The first transition at that point whose mean Kane energy is 1 eV or more lies 2.49 eV higher.", "The polarisations' onsets lie close together: their spread, from where one reaches 1 per μm to where all do, is 0.02 eV.", "Up to 9 eV, the mean ε₂, smoothed by 0.1 eV, has peaks of 5.8 at 2.4 eV, 5.8 at 4.4 eV and 1.8 at 6.9 eV.", "Light of 589 nm lies above the direct gap, so the index there is the real part of a complex one, which we haven't tested and which can change fast with the wavelength. The mean index doesn't rise from 656 nm to 486, where it is 2.47 and 1.18, so it has no Abbe number.", "Sunlight (AM1.5G) offers 23.1 mA/cm² above the band gap of 1.68 eV, of which a film 500 nm thick on a mirror, with no reflection at its front, absorbs 18.5. With only the radiative loss of a perfect absorber with that gap, a film's efficiency would be 23.5%."]}, "run_times": {"this_property": ["HSE06 single point with band energies (18 atoms, 3×3×3 k-mesh, bands at 8 k-points, spin-polarised): 33 s on 16 vCPUs (AMD EPYC).", "r²SCAN+U+rVV10 single point with independent-particle optics (18 atoms, 72 k-points, 180 bands, k·p interpolation between the k-points, spin-polarised): 33 s on 16 vCPUs (AMD EPYC).", "r²SCAN+U+rVV10 single point with independent-particle optics (18 atoms, 72 k-points, 1 k-point for the optics, 39 empty bands, spin-polarised): 74 s on 16 vCPUs (Intel Xeon).", "Together these used 37 vCPU-minutes."]}}